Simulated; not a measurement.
{"formula": "Ba2CaMgAl2F14", "space_group": "C2/c", "property": "large polarons", "method": {"name": "r²SCAN, by Fröhlich's model and Feynman's solution of it, from the band masses, the Born charges and the vibrations at Γ", "program": "dft", "known_error": "In our tests on six simple semiconductors and halides, the electrons' coupling lay within 20% of the value that follows from measurements in five (listed by Devreese, arXiv:cond-mat/0004497) and was half of it in CuCl (whose measured phonon we took from memory), and holes, edges of d or f bands and compounds of Pb, Bi or Po weren't tested."}, "notes": ["Masses are in electron masses, at the polar phonons' energy from each band edge, and α is the Fröhlich coupling. The model leaves out short-range forces, which can trap a carrier whatever its α.", "The remaining notes are on the crystal's structure and ground state.", "The gap of a halide in r²SCAN is typically 25 to 35% too narrow, by our tests."], "caution": "Some of these results are doubtful; see the notes after them.", "values": {"electron_frohlich_coupling": 4.64, "electron_polaron_binding_meV": 215, "electron_polaron_mass_m_e": 1.7, "hole_frohlich_coupling": 21.0, "hole_polaron_binding_meV": null, "hole_polaron_mass_m_e": null, "mean_longitudinal_polar_phonon_meV": 43}, "structure": {"cell": {"a": 13.57, "b": 5.198, "c": 14.58, "beta": 92.08}, "sites": [["Ba", "8f", 0.192, 0.4618, 0.1179], ["Ca", "4e", 0, 0.938, 0.25], ["Mg", "4a", 0, 0, 0], ["Al", "8f", 0.116, 0.4949, 0.3785], ["F", "8f", 0.0072, 0.4403, 0.6592], ["F", "8f", 0.0663, 0.0522, 0.1192], ["F", "8f", 0.0783, 0.3124, 0.4765], ["F", "8f", 0.1124, 0.2114, 0.9492], ["F", "8f", 0.1271, 0.218, 0.3063], ["F", "8f", 0.1587, 0.3017, 0.7847], ["F", "8f", 0.2406, 0.459, 0.422]], "relaxed_in": "r²SCAN", "starting_structure": "a measured one from the Crystallography Open Database"}, "ground_state": {"method": "r²SCAN", "program": "dft", "energy_above_hull_meV_per_atom": 0, "magnetic_order": "none"}, "notes_on_the_results": {"notes": ["ε∞ is 2.19 and ε₀ is 8.95, and 1/ε∞ − 1/ε₀, as a mean over directions, is 0.345. The longitudinal polar modes that screen most lie between 17 and 86 meV. One mean stands for them only roughly.", "Electrons, at Γ: the conductivity mass is 0.52, and α uses ⟨√m⟩² = 0.52. Summed over the polar modes, α is 4.64, and with a mean phonon of 43 meV the length √(ħ/2mω) is 13.0 Å. The polaron is bound by 215 meV, and its mass is 1.7.", "Holes, at Γ: the conductivity mass is 7.4, and α uses ⟨√m⟩² = 11, over 3 bands. Summed over the polar modes, α is 20.99, and with a mean phonon of 43 meV the length √(ħ/2mω) is 2.9 Å. The polaron is bound by 2140 meV, and its mass is 79000. With the band's anisotropy, the coupling is taken to add to the polaron's mass as α = 27.56 would in a round band. The bands' mixing, which is left out, would make the polaron heavier. By direction and band, the masses run from about 3.3 to 120 or more, so one mass stands for them only roughly. The polaron's binding and mass count as no value, since so strongly coupled a carrier may well trap itself and hop, which a large polaron's model doesn't describe."]}, "run_times": {"this_property": ["r²SCAN DFPT Γ-point phonons, permittivity and Born charges with their ground state (40 atoms, 24 k-points, further k-points of its own for the field's response): 3.2 min on 16 vCPUs (AMD EPYC).", "r²SCAN single point with band energies (40 atoms, 24 k-points, bands at 105 k-points): 52 s on 16 vCPUs (AMD EPYC).", "Together these used 65 vCPU-minutes."]}}